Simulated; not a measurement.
{"property": "core-level binding energies and their shifts (XPS)", "surface": "α-cristobalite SiO₂(101) with 4.9 single silanols per nm²", "species": "What this step leaves on the surface.", "step": "Co-reactant's ligand exchange, on α-cristobalite SiO₂(101) with 4.9 single silanols per nm²: first Hf(NEtMe)₄ binds at O–H and loses NEtMe as HNEtMe; and in this step N₂H₄ replaces the grafted group's NEtMe with NHNH₂, releasing HNEtMe", "equation": "O–Hf(NEtMe)₃* + N₂H₄ → O–Hf(NEtMe)₂(NHNH₂)* + HNEtMe", "notation": "A star marks what is bound to the surface. The atoms before a grafted atom count the surface's hydrogens that its ligands have taken, and it may be bonded to more. NEtMe is ethylmethylamido.", "molecules": ["Hf(NEtMe)₄, tetrakis(ethylmethylamido)hafnium (TEMAH)", "N₂H₄, hydrazine", "HNEtMe, ethylmethylamine"], "structure_from": "r²SCAN+rVV10 in our DFT code relaxed it, after a search with a learned potential. Nothing here shows that the step occurs, and the product may have lower forms.", "series": ["Core levels after a step on several surfaces: first Hf(NEtMe)₄ binds at X–H and loses NEtMe as HNEtMe; and in this step N₂H₄ replaces the grafted group's NEtMe with NHNH₂, releasing HNEtMe, changing the surface", "Core levels after a step on α-cristobalite SiO₂(101) with 4.9 single silanols per nm²: first M(NEtMe)₄ binds at O–H and loses NEtMe as HNEtMe; and in this step N₂H₄ replaces the grafted group's NEtMe with NHNH₂, releasing HNEtMe, changing the central atom M", "Core levels after a step on α-cristobalite SiO₂(101) with 4.9 single silanols per nm²: first HfL₄ binds at O–H and loses L as HL; and in this step N₂H₄ replaces the grafted group's L with NHNH₂, releasing HL, changing the ligand L", "Core levels after a step on α-cristobalite SiO₂(101) with 4.9 single silanols per nm²: first Hf(NEtMe)₄ binds at O–H and loses NEtMe as HNEtMe; and in this step HY replaces the grafted group's NEtMe with Y, releasing HNEtMe, changing the molecule HY"], "slab": "The slab was cut from the bulk crystal, with two sheets of tetrahedra. Its lowest layers are held at the bulk's places, and their cut bonds are capped with H. Its top was annealed with the learned potential PET-MAD-S 1.6, and r²SCAN+rVV10 then chose among several forms. Here its cell has 64 O, 32 Si, 34 H, Hf, 6 C and 4 N in all, on 1.63 nm², which makes 0.61 of the added species per nm².", "definition": "A binding energy is the energy that takes one electron out of that atom's core shell, with the other electrons relaxed and the nuclei held, as in the main line of an X-ray photoelectron spectrum (XPS). It counts from the clean face's vacuum level, with the substrate's own lines held where they are on the clean face, as spectra are aligned in practice. A measured spectrum counts from the sample's Fermi level, and so lies several eV lower, so it's the distances between the lines here, the substrate's included, that compare with one. A shift is this line less the other, so that a positive one is a higher binding energy. Its initial-state part is the change in the depth of the shell's Kohn–Sham level without a hole, and its final-state part is the rest, which is negative where the hole is better screened. Satellites, multiplets and vibrations are left out.", "method": "Plane-wave PAW DFT in VASP 6.6.1, in r²SCAN, HSE06 and PBEsol, all on that one structure, with a cutoff of 450 eV, real-space projectors, Gaussian smearing of 0.05 eV, the Γ point, and the Coulomb kernel cut off across the vacuum. The PAW files are O, Si_GW, H, Hf_sv_GW, C and N_GW. Each energy is the difference of two self-consistent total energies, with and without the hole (ΔSCF). The hole is spherical and has no spin, and the rest of the core is frozen. The runs have no spin. The electron leaves the slab. Our own classical correction turns the thin slab, with a hole in every cell, into a thick solid with one hole. It treats the hole as a charge in a layered dielectric (after Komsa and Pasquarello, Phys. Rev. Lett. 110, 095505, 2013), whose permittivity is the slab's own answer to a field in r²SCAN. With a hole the bands' fillings are held, with few or no empty bands, so VASP's warnings of too few bands and of their order are expected. The energy is minimised until a step gains under 3 meV, or for at most 16 steps (twice, if those still gain over 30), in PBEsol from the ground state's orbitals, and then in each other functional from the last one's. That aims at the state which grows out of the ground state, though where the hole pulls an empty level down, electrons can drift into it. Charges are Bader's, from critic2, and count the hole's own. They're only a rough guide to a shift, since a hole makes its atom's basin swell, and the border between two atoms of one element moves easily. So a species' gain of Bader electrons overstates what the hole draws from the slab, most of all where its atom is bonded to the surface. A bond here is a distance within about 0.4 Å of the sum of two covalent radii.", "scale": "The calculation gives only differences, so each functional is made to match one measured line of each element, which no shift depends on: Hf 4f7/2 at 14.2 eV from the Fermi level in hafnium (as given by the X-Ray Data Booklet), with HSE06 made to match r²SCAN on HfCl4 gas instead; N 1s at 405.52 eV in NH3 gas (as given by Jana and Herbert, 2023); C 1s at 290.84 eV in CH4 gas (as given by Wang and Chong, 2025); O 1s at 539.9 eV in H2O gas (as given by Ozaki et al., 2016); Si 2p3/2 at 107.1 eV in SiH4 gas (our estimate from the 107.3 eV that Ozaki et al., 2016 give for Si 2p, which we take for the doublet's centre). ", "known_errors": "Our lab check was on OH, water and small molecules on oxides, half of them on TiO₂. r²SCAN missed 14 measured shifts between two lines of one element in one sample by 0.30 eV on average, or 11% of their mean size (HSE06 by 0.31 eV and PBEsol by 0.29 eV), and by 1.1 at most, and had the right sign in 14 of the 14 of 0.2 eV or more. It missed 4 distances between lines of unlike elements by 0.34 eV on average, or 0.16% (HSE06 by 0.26 eV and PBEsol by 0.53 eV), and by 0.5 at most. That met our own marks. It had no case like this one, with such a species on this sort of substrate, so these values' errors may be larger. A transition metal's own line in a compound is less sure: r²SCAN missed 6 measured shifts of Ti, Cr, Fe and Co between gases by 0.45 eV on average, or 18% (HSE06 by 0.30 eV). The scale of Hf is set in a metallic crystal, and carries over to other materials less well. On such scales r²SCAN's binding energies of gases were off from measurements by -0.1 to +0.1 eV for Sn, -1.2 to -0.3 eV for Ti, -1.1 to -0.3 eV for Cr, +0.3 to +0.4 eV for Fe and +0.2 to +0.9 eV for Co (at most 0.3%), and no other element was tested. A distance between such a line and another element's has that error too, and shifts between like compounds should be surer. On the molecules by which we chose the PAW files, r²SCAN's shifts differed on average from those of all-electron PySCF, whose whole core relaxes, by 0.04 eV for Hf (2%; 3 molecules; 0.25 eV in the final-state part alone), 0.04 eV for N (1%; 8 molecules; 0.02 eV in the final-state part alone), 0.05 eV for C (1%; 10 molecules; 0.03 eV in the final-state part alone), 0.03 eV for O (2%; 8 molecules; 0.05 eV in the final-state part alone) and 0.18 eV for Si (7%; 6 molecules; 0.11 eV in the final-state part alone). In tests on a few insulators and semiconductors, a line moved by 0.03 eV on average and 0.16 at most with the holes twice as far apart, at the same coverage (21 holes, in PBEsol); by 0.03 eV on average and 0.10 at most with a thicker slab (9 holes, in PBEsol); by 0.01 eV on average and 0.08 at most with a finer k-mesh (15 holes, in PBEsol); by 0.03 eV on average and 0.13 at most with a cutoff of 600 eV and exact projectors (9 holes, in r²SCAN). Between our thin slabs of one compound, the distance of the substrate's own lines from each other varies by up to about 0.4 eV (0.7 in SrTiO₃). No shift of a surface species from a free molecule was checked against measurements, and such a one also has the error of the face's vacuum level. The lines are for this coverage, and include the field of the species in the other cells. In three PBEsol tests outside metals, a quarter of the coverage moved a line by 0.14 to 0.37 eV, or 14 to 27% of the species' change to the vacuum level. A line also depends on its structure: bonds 0.02 Å shorter moved one molecule's Hf 4f by 0.22 eV.", "doubts_on_the_structure": ["Each line's atom is described by its bonds in the structure that was used."], "substrate": {"about": "Its own lines are of a hole on one atom near the clean slab's middle, which is only 4 Å under its outermost atoms, moved by their initial-state shifts to the mean of that element's atoms there.", "binding_energy_eV": {"Si 2p3/2": {"r²SCAN": 108.64, "HSE06": 108.69, "PBEsol": 108.4}, "O 1s": {"r²SCAN": 537.97, "HSE06": 537.95, "PBEsol": 537.94}}, "electronic_permittivity_in_the_slab's_middle_in_r²SCAN": 2.2, "change_of_the_vacuum_level_from_the_clean_face's_in_r²SCAN_eV": -0.67}, "lines": [{"line": "Hf 4f7/2", "atom": "Hf1", "which_is": "Hf in C6H19HfN4, bonded to 3 N, and to 2 O of the surface", "atoms_like_it_with_itself": 1, "bond_lengths_ang": {"N": [2.03, 2.03, 2.13], "surface O": [1.97, 2.38]}, "height_over_the_clean_face's_outermost_heavy_atom_ang": 1.3, "binding_energy_eV": {"r²SCAN": 21.16, "HSE06": 21.16, "PBEsol": 20.83}, "shifts": [{"from": "free Hf(NEtMe)4's Hf bonded to 4 N", "eV": {"r²SCAN": 1.02, "HSE06": 1.04, "PBEsol": 0.97}, "initial-state_part_in_r²SCAN_eV": 1.36, "final-state_part_in_r²SCAN_eV": -0.34}], "in_r²SCAN": {"bader_charge_without_and_with_the_hole_e": [2.44, 2.49], "species'_gain_of_bader_electrons_with_the_hole": 0.24, "correction_for_the_hole's_images_already_included_eV": 2.23}}, {"line": "N 1s", "atom": "N2", "which_is": "N in C6H19HfN4, bonded to 2 H and N, and to Si of the surface", "atoms_like_it_with_itself": 1, "bond_lengths_ang": {"H": [1.02, 1.02], "N": [1.44], "surface Si": [2.1]}, "height_over_the_clean_face's_outermost_heavy_atom_ang": 0.5, "binding_energy_eV": {"r²SCAN": 406.57, "HSE06": 406.68, "PBEsol": 406.55}, "shifts": [{"from": "free N2H4's N bonded to 2 H and N", "eV": {"r²SCAN": 0.62, "HSE06": 0.69, "PBEsol": 0.55}, "initial-state_part_in_r²SCAN_eV": 2.33, "final-state_part_in_r²SCAN_eV": -1.71}], "in_r²SCAN": {"bader_charge_without_and_with_the_hole_e": [-0.9, -0.99], "species'_gain_of_bader_electrons_with_the_hole": 0.15, "correction_for_the_hole's_images_already_included_eV": 2.15}}, {"line": "C 1s", "atom": "C3", "which_is": "C in C6H19HfN4, bonded to 2 H, N and C", "atoms_like_it_with_itself": 2, "bond_lengths_ang": {"H": [1.09, 1.1], "N": [1.46], "C": [1.53]}, "height_over_the_clean_face's_outermost_heavy_atom_ang": 2.1, "binding_energy_eV": {"r²SCAN": 290.75, "HSE06": 290.79, "PBEsol": 290.75}, "shifts": [{"from": "free Hf(NEtMe)4's C bonded to 2 H, N and C", "eV": {"r²SCAN": -0.07, "HSE06": -0.07, "PBEsol": -0.08}, "initial-state_part_in_r²SCAN_eV": 0.53, "final-state_part_in_r²SCAN_eV": -0.6}], "in_r²SCAN": {"bader_charge_without_and_with_the_hole_e": [0.41, -0.74], "species'_gain_of_bader_electrons_with_the_hole": 0.08, "range_of_the_like_atoms'_initial-state_shifts_from_this_one_eV": [0.0, 0.07], "correction_for_the_hole's_images_already_included_eV": 2.26}}, {"line": "N 1s", "atom": "N4", "which_is": "N in C6H19HfN4, bonded to H, N and Hf", "atoms_like_it_with_itself": 1, "bond_lengths_ang": {"H": [1.02], "N": [1.44], "Hf": [2.13]}, "hydrogen_bonds": ["accepted from O, 1.94 Å from the H"], "height_over_the_clean_face's_outermost_heavy_atom_ang": 1.2, "binding_energy_eV": {"r²SCAN": 404.52, "HSE06": 404.6, "PBEsol": 404.58}, "shifts": [{"from": "free N2H4's N bonded to 2 H and N", "eV": {"r²SCAN": -1.44, "HSE06": -1.39, "PBEsol": -1.42}, "initial-state_part_in_r²SCAN_eV": 0.68, "final-state_part_in_r²SCAN_eV": -2.12}], "in_r²SCAN": {"bader_charge_without_and_with_the_hole_e": [-0.95, -0.92], "species'_gain_of_bader_electrons_with_the_hole": 0.17, "correction_for_the_hole's_images_already_included_eV": 2.19}}, {"line": "N 1s", "atom": "N5", "which_is": "N in C6H19HfN4, bonded to 2 C and Hf", "atoms_like_it_with_itself": 2, "bond_lengths_ang": {"C": [1.45, 1.45], "Hf": [2.03]}, "height_over_the_clean_face's_outermost_heavy_atom_ang": 2.3, "binding_energy_eV": {"r²SCAN": 403.02, "HSE06": 403.06, "PBEsol": 403.18}, "shifts": [{"from": "free Hf(NEtMe)4's N bonded to 2 C and Hf", "eV": {"r²SCAN": 0.26, "HSE06": 0.24, "PBEsol": 0.25}, "initial-state_part_in_r²SCAN_eV": 0.69, "final-state_part_in_r²SCAN_eV": -0.43}], "in_r²SCAN": {"bader_charge_without_and_with_the_hole_e": [-1.3, -1.2], "species'_gain_of_bader_electrons_with_the_hole": 0.12, "correction_for_the_hole's_images_already_included_eV": 2.27}}, {"line": "C 1s", "atom": "C6", "which_is": "C in C6H19HfN4, bonded to 3 H and N", "atoms_like_it_with_itself": 2, "bond_lengths_ang": {"H": [1.09, 1.1, 1.1], "N": [1.45]}, "height_over_the_clean_face's_outermost_heavy_atom_ang": 4.0, "binding_energy_eV": {"r²SCAN": 290.88, "HSE06": 290.9, "PBEsol": 290.85}, "shifts": [{"from": "free Hf(NEtMe)4's C bonded to 3 H and N (the mean of 4 such atoms, at 290.79 eV in r²SCAN, which lie from 290.73 to 290.92)", "eV": {"r²SCAN": 0.09, "HSE06": 0.09, "PBEsol": 0.09}, "initial-state_part_in_r²SCAN_eV": 0.48, "final-state_part_in_r²SCAN_eV": -0.39}], "in_r²SCAN": {"bader_charge_without_and_with_the_hole_e": [0.36, -0.74], "species'_gain_of_bader_electrons_with_the_hole": 0.1, "range_of_the_like_atoms'_initial-state_shifts_from_this_one_eV": [0.0, 0.26], "correction_for_the_hole's_images_already_included_eV": 2.4}}, {"line": "C 1s", "atom": "C7", "which_is": "C in C6H19HfN4, bonded to 3 H and C", "atoms_like_it_with_itself": 2, "bond_lengths_ang": {"H": [1.09, 1.09, 1.09], "C": [1.53]}, "height_over_the_clean_face's_outermost_heavy_atom_ang": 1.9, "binding_energy_eV": {"r²SCAN": 289.94, "HSE06": 289.96, "PBEsol": 289.94}, "shifts": [{"from": "free Hf(NEtMe)4's C bonded to 3 H and C", "eV": {"r²SCAN": -0.16, "HSE06": -0.15, "PBEsol": -0.17}, "initial-state_part_in_r²SCAN_eV": 0.44, "final-state_part_in_r²SCAN_eV": -0.6}], "in_r²SCAN": {"bader_charge_without_and_with_the_hole_e": [0.06, -1.08], "species'_gain_of_bader_electrons_with_the_hole": 0.06, "range_of_the_like_atoms'_initial-state_shifts_from_this_one_eV": [0.0, 0.15], "correction_for_the_hole's_images_already_included_eV": 2.25}}, {"line": "O 1s", "atom": "O8", "which_is": "surface O bonded to H and Si, and to Hf of the species", "atoms_like_it_with_itself": 1, "bond_lengths_ang": {"H": [0.97], "Si": [1.69], "species Hf": [2.38]}, "hydrogen_bonds": ["donated to O, 2.09 Å from the H"], "height_over_the_clean_face's_outermost_heavy_atom_ang": 0.0, "binding_energy_eV": {"r²SCAN": 538.52, "HSE06": 538.52, "PBEsol": 538.42}, "shifts": [{"from": "the substrate's own line", "eV": {"r²SCAN": 0.55, "HSE06": 0.57, "PBEsol": 0.48}, "initial-state_part_in_r²SCAN_eV": 0.62, "final-state_part_in_r²SCAN_eV": -0.07}], "in_r²SCAN": {"bader_charge_without_and_with_the_hole_e": [-1.49, -0.91], "correction_for_the_hole's_images_already_included_eV": 2.1}}, {"line": "Si 2p3/2", "atom": "Si9", "which_is": "surface Si bonded to 4 O, and to N of the species", "atoms_like_it_with_itself": 1, "bond_lengths_ang": {"O": [1.63, 1.65, 1.69, 1.69], "species N": [2.1]}, "height_over_the_clean_face's_outermost_heavy_atom_ang": -1.2, "binding_energy_eV": {"r²SCAN": 108.69, "HSE06": 108.76, "PBEsol": 108.4}, "shifts": [{"from": "the substrate's own line", "eV": {"r²SCAN": 0.05, "HSE06": 0.07, "PBEsol": 0.0}, "initial-state_part_in_r²SCAN_eV": 0.33, "final-state_part_in_r²SCAN_eV": -0.28}], "in_r²SCAN": {"bader_charge_without_and_with_the_hole_e": [3.23, 3.38], "correction_for_the_hole's_images_already_included_eV": 2.04}}, {"line": "O 1s", "atom": "O10", "which_is": "surface O bonded to Si, and to Hf of the species", "atoms_like_it_with_itself": 1, "bond_lengths_ang": {"Si": [1.6], "species Hf": [1.97]}, "height_over_the_clean_face's_outermost_heavy_atom_ang": -0.3, "binding_energy_eV": {"r²SCAN": 536.54, "HSE06": 536.52, "PBEsol": 536.56}, "shifts": [{"from": "the substrate's own line", "eV": {"r²SCAN": -1.43, "HSE06": -1.43, "PBEsol": -1.38}, "initial-state_part_in_r²SCAN_eV": -0.76, "final-state_part_in_r²SCAN_eV": -0.67}], "in_r²SCAN": {"bader_charge_without_and_with_the_hole_e": [-1.48, -0.84], "correction_for_the_hole's_images_already_included_eV": 2.1}}], "agreement_of_the_functionals": {"shifts_whose_sign_they_agree_on": 7, "shifts_whose_sign_they_disagree_on": 0, "other_shifts_within_0.1_eV_of_zero_in_one_or_more": 3, "their_mean_span": "0.05 eV, or 10% of the shifts' mean size"}, "clean_face's_top_atoms'_binding_energies_in_r²SCAN_eV": ["O bonded to H and Si, 0.3 Å deep: 538.52", "Si bonded to 4 O, 1.4 Å deep: 108.74", "O bonded to 2 Si, 1.3 Å deep: 538.13", "Si bonded to 4 O, 1.8 Å deep: 108.64", "O bonded to 2 Si, 1.9 Å deep: 538.04", "Si bonded to 4 O, 2.3 Å deep: 108.73", "O bonded to 2 Si, 2.9 Å deep: 537.98", "Si bonded to 4 O, 2.9 Å deep: 108.63"], "structure": {"about": "In Å, with z along the outward normal. The atoms with lines are numbered, and the rest of the species and the slab's nearest atoms follow.", "cell_ang": [[12.857, 0.0, 0.0], [-2.052, 12.692, 0.0], [0.0, 0.0, 23.0]], "atoms": ["Hf1 0.00 0.00 0.00", "N2 2.06 2.20 -0.82", "C3 -2.74 1.06 0.79", "N4 0.86 1.95 -0.07", "N5 0.86 -1.54 1.02", "C6 -1.56 0.18 2.71", "C7 -3.87 0.05 0.62", "O8 1.99 -0.21 -1.30", "Si9 2.37 0.94 -2.48", "O10 -1.13 -0.29 -1.59", "N -1.49 0.48 1.29", "H -4.13 -0.44 1.56", "H -3.57 -0.73 -0.10", "H -4.77 0.54 0.23", "H -2.54 1.52 -0.18", "H -3.06 1.87 1.46", "H -0.62 -0.28 3.04", "H -2.37 -0.52 2.95", "H -1.72 1.08 3.30", "C -1.03 -3.06 0.61", "C 0.33 -2.87 1.26", "C 2.19 -1.38 1.55", "H -1.42 -4.07 0.81", "H -0.97 -2.95 -0.47", "H -1.76 -2.34 1.00", "H 1.03 -3.62 0.87", "H 0.25 -3.05 2.34", "H 2.91 -2.08 1.08", "H 2.22 -1.55 2.64", "H 2.57 -0.37 1.37", "H 0.81 2.59 0.72", "H 2.88 2.15 -0.22", "H 2.04 3.14 -1.22", "H 2.14 -1.14 -1.52", "Si -1.39 -0.80 -3.07", "O 1.05 1.71 -3.05", "O 3.77 1.80 -2.57", "O 2.66 -0.17 -3.72", "H -0.65 2.87 -0.86", "H -4.03 2.92 -1.16", "O -1.42 3.38 -1.22", "O -0.52 -2.15 -3.29", "O -0.94 0.33 -4.16", "O -2.93 -1.24 -3.35", "H 3.46 -3.19 -1.30", "O -1.69 -4.50 -2.62", "O 2.55 -3.19 -1.63", "O 2.51 5.24 -3.25", "O -4.90 3.02 -1.57", "Si -0.10 1.71 -4.17", "Si 4.77 2.59 -3.56", "Si 3.62 -1.37 -4.16", "O 0.00 5.12 -2.60", "O -5.45 -1.36 -2.60", "Si -0.65 -3.73 -3.59", "O -4.24 0.98 -3.14", "O 4.82 -1.45 -3.07"]}, "run_times": ["the ground state of a slab in VASP, in PBEsol and then r²SCAN and then HSE06, with its answer to a field (141 atoms): 1,170 s on 16 vCPUs (Intel Xeon).", "a core hole of a slab in VASP, in PBEsol and then r²SCAN and then HSE06, 10 runs (141 atoms): 848 to 1,426 s each on 16 vCPUs (AMD EPYC, Intel Xeon)."]}